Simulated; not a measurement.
{"formula": "YPd14Sb", "space_group": "P4/mmm", "property": "Bader charges", "method": {"name": "r²SCAN, with Bader's analysis of the density", "program": "our DFT code", "known_error": "In our tests on over 100 crystals, our DFT code's and VASP's mean charges of an element differed by 0.01 e in the median, and by about 0.3 e at most, in perchlorates, where our DFT code's match a calculation with all the electrons."}, "notes": ["Sites are numbered by element in the order of the structure's list, and are given only where an element's atoms differ by 0.05 e or more.", "A Bader charge is not an oxidation state: in a salt it's usually smaller, and in an alloy it also counts how the atoms share the space.", "Our own script averages the atoms' charges, and gives any maximum of the density on a bond between two like atoms of a non-metal or metalloid to those atoms.", "Electrons between the atoms, as in an electride, count as an atom's unless the density has a maximum there.", "The values leave out spin–orbit coupling."], "values": {"mean_charges_e": {"Y": 1.72, "Pd": -0.17, "Sb": 0.66}, "charges_of_unlike_sites_e": {"Pd1": -0.04, "Pd2": -0.03, "Pd3": -0.05, "Pd4": -0.33, "Pd5": -0.19}, "mean_basin_volumes_Å3": {"Y": 12.6, "Pd": 15.9, "Sb": 16.9}}, "structure": {"cell": {"a": 5.651, "c": 7.898}, "sites": [["Y", "1a", 0, 0, 0], ["Pd", "1b", 0, 0, 0.5], ["Pd", "1d", 0.5, 0.5, 0.5], ["Pd", "2e", 0, 0.5, 0.5], ["Pd", "2f", 0, 0.5, 0], ["Pd", "8r", 0.2524, 0.2524, 0.2547], ["Sb", "1c", 0.5, 0.5, 0]], "relaxed_in": "r²SCAN", "starting_structure": "a calculated one from the Alexandria database"}, "ground_state": {"method": "r²SCAN", "program": "our DFT code", "energy_above_hull_meV_per_atom": 27, "magnetic_order": "none"}, "run_times": {"this_property": ["Our DFT code, r²SCAN single point with Bader charges (16 atoms, 864 k-points): 50 s on 16 vCPUs (Intel Xeon)."]}}